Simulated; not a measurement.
{"formula": "Li10B14O25Cl2", "space_group": "F23", "property": "Pockels effect", "method": {"name": "r²SCAN perturbation theory for χ⁽²⁾, the Raman tensors, the Born charges and the vibrations at Γ, in a clamped cell at 0 K and at low optical frequency", "program": "The DFT code, with our own scripts for combining those by Veithen, Gonze and Ghosez's formula", "known_error": "In our tests on ten bulk crystals with gaps over 1.5 eV in r²SCAN, a main entry was typically 16% from the measured one and 0.6 to 1.3 times it, but three or four times off against films of AlN and GaN, and other entries were rougher."}, "notes": ["r is in Voigt's notation, with x, y and z along a, b and c. Symmetry gives the entries that aren't listed, and all change sign in the inverted crystal.", "Each largest value is over all polarisations of the light and directions of the field. The field's sense, which isn't given, is the one that makes r positive, and its parts' signs follow that.", "A field E changes the refractive index n by −n³rE/2.", "A direction in square brackets is a lattice vector's.", "The remaining notes are on the crystal's structure and ground state.", "The gap in r²SCAN is typically 20 to 30% too narrow, by our tests."], "values": {"largest_r_pm_per_V": 0.45, "largest_n3r_pm_per_V": 1.97, "largest_n3r_over_the_permittivity_along_the_field_pm_per_V": 0.24, "of_the_largest_r": {"light_polarised": "along [111]", "field": "along [111]", "electrons_part_pm_per_V": -0.06, "ions_part_pm_per_V": 0.51, "clamped_permittivity_along_the_field": 8.05, "vibrations_that_give_most": [{"frequency_cm-1": 196, "part_pm_per_V": 0.35, "kinetic_energy": "48% on O, 25% on B, 14% on Li and 13% on Cl"}, {"frequency_cm-1": 941, "part_pm_per_V": 0.13, "kinetic_energy": "67% on B and 33% on O"}, {"frequency_cm-1": 183, "part_pm_per_V": -0.11, "kinetic_energy": "35% on O, 29% on Cl, 21% on B and 15% on Li"}]}, "r_pm_per_V": {"r41": -0.39}, "electrons_parts_pm_per_V": {"r41": 0.05}, "ions_parts_pm_per_V": {"r41": -0.44}, "refractive_index": 1.641}, "structure": {"cell": {"a": 12.093}, "sites": [["Li", "16e", 0.1153, 0.1153, 0.1153], ["Li", "24f", 0.2929, 0, 0], ["B", "16e", 0.3309, 0.3309, 0.3309], ["B", "16e", 0.8507, 0.8507, 0.8507], ["B", "24g", 0.5007, 0.25, 0.25], ["O", "4c", 0.25, 0.25, 0.25], ["O", "48h", 0.0677, 0.1507, 0.7719], ["O", "48h", 0.0702, 0.2316, 0.3477], ["Cl", "4a", 0, 0, 0], ["Cl", "4b", 0.5, 0.5, 0.5]], "relaxed_in": "r²SCAN", "starting_structure": "a calculated one from the Materials Project"}, "ground_state": {"method": "r²SCAN", "program": "dft", "energy_above_hull_meV_per_atom": 0, "magnetic_order": "none"}, "notes_on_the_results": {"notes": ["The electrons' response keeps r²SCAN's own gap, which is about 7.1 eV on its k-mesh, though a mesh can miss the band edges. The cell is clamped, as above its acoustic resonances, so the part that a piezoelectric strain adds is left out.", "The product n³r is largest for about the same light and field as r.", "The ratio of n³r to the clamped permittivity along the field is largest for about the same light and field as r."]}, "run_times": {"this_property": ["r²SCAN DFPT Raman tensors and χ⁽²⁾ with their ground state (51 atoms, 2×2×2 k-mesh, further k-points of its own for the field's response): 66 s on 16 vCPUs (Intel Xeon).", "r²SCAN DFPT Γ-point phonons, permittivity and Born charges with their ground state (51 atoms, 3×3×3 k-mesh, further k-points of its own for the field's response): 2.8 min on 16 vCPUs (Intel Xeon).", "Together these used 62 vCPU-minutes."]}}